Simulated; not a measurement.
{"property": "binding of a point defect to a dislocation", "host": "BAs", "host_structure": "zinc-blende", "dislocation": "90° Shockley partial", "burgers_vector": "1/6⟨112⟩, 1.95 Å long", "line": "⟨110⟩", "glide_plane": "{111}", "core": "B core", "form": "glide set, with the double-period reconstruction", "defect": "Au in place of B", "series": ["Substitutes for B, and its vacancy, at the 90° Shockley partial (B core; double period) in BAs, by defect", "Au in place of B at the dislocations of BAs, by dislocation"], "definition": "The defect's energy in the perfect crystal less that at its best place found at the core, each over the same cell without it, so that a positive value means attraction. The defect is defined by the atoms added and removed, and may take any shape. The main value has the Fermi level at the middle of each method's own gap, and on each side the charge that HSE06 makes stable there, among those found. The cores' own bands keep their filling.", "cell": "A periodic cell of 576 atoms, 13.5 Å long along the line, has two straight dislocations of opposite sign, joined by a ribbon of intrinsic stacking fault. Each lies 17 Å from the nearest other, and the cell was strained to cancel its mean stress, except along the line. The two cores are chemically unlike, and can carry opposite charges, which shifts each one's electrostatic potential. One dislocation takes the defect.", "method": "Plane-wave PAW DFT in our DFT code, at 0 K, with no vibrations or spin–orbit coupling. Every run has a cutoff of 330 eV (the middle of its fade, and below the program's default for many elements), with our DFT code's larger frozen core for As, and Gaussian smearing of 0.01 eV. r²SCAN relaxed the structures, at its own lattice. The values in HSE06 and a dielectric-dependent r²SCAN hybrid (10.7% exact exchange, which is 1/ε∞ in r²SCAN) are single points on those. Each supercell's energy follows our DFT code's search for lower electronic states, magnetic ones included. The reference is a perfect supercell of 576 atoms with the same length along the line. Forces are under 0.02 eV/Å, at the k-point (¼, ¼, ¼). Charged cells have Kumagai and Oba's correction, with r²SCAN's static permittivity (a mean of 9.4), and the two cells are aligned by the potential at the atoms farthest from the cores. A charge counts only where our own test finds its carriers bound to the defect, and not spread through the cell or along a core. A carrier that only a hybrid's own relaxation would trap is missed.", "search": "At the core the learned potential PET-MAD made 66 relaxations, from unlike sites and from random leaps. At each charge of the main search another learned potential relaxed 46 starts. DFT relaxed 18 structures: the lowest of those and some sites picked for their strain or bonding, and at other charges its own lowest and some with a bond opened. The perfect crystal was searched likewise, with 9 in DFT.", "known_errors": "This kind of calculation missed its small check against measurements. In Si, r²SCAN binds neutral O 44% and neutral B 90% more strongly than measured, and neutral Au 53% more weakly, though measurements average over sites. A weaker check of sites, mostly against images of nitride alloys, passed with 9 of 10: in eight cases in GaN, AlN and diamond (four from one experiment) r²SCAN puts the solute on the observed side of the core, as its size alone would, and in GaN it picks the dislocation that gathers more Al, but not the one that gathers more Mg. Binding energies in other hosts, and the charge levels, are unchecked. In 15 repeats, a cell with 1.8 times the atoms changed r²SCAN's binding by 0.025 eV (3%) on average, and by up to 0.08 eV (20%) for a charged dopant in GaAs. In 5, a longer line changed it by 0.016 eV (1%) on average. In 29 random cases, two searches from different seeds, one twice as wide and neither with exchanges of atoms, gave main values within 0.05 eV in 25. For a vacancy and an interstitial in SiC they differed by 0.6 and 0.7 eV (19 and 66%). In 6 cases the energy at some charge differed by over 0.1 eV, so the other charges and the levels are less sure. On 67 bindings in 14 semiconductors, r²SCAN in VASP differed by 0.024 eV (2%) on average, and at most by 0.18 eV (43%), for Cu in InP. That leaves out five in which VASP ended in another spin state, and those in which it gave no value. In 58 tests of r²SCAN, PBEsol and RPBE on small cells, these settings gave forces within 0.5% of those at 600 eV with the default cores.", "doubts": ["Some of these results are doubtful; see the notes after them."], "charge": {"at_the_core": 0, "in_the_perfect_crystal": -1}, "binding_energy_eV": {"r²SCAN": 2.04, "HSE06": 2.1, "dielectric-dependent r²SCAN hybrid": 2.05}, "agreement": "All find attraction. They span 0.06 eV, or 3% of their mean size.", "by_charge": {"+2": {"r²SCAN at the core": "1 B + 4 As at 2.14–2.60 Å, 0.0 μB, but not stable while the clean core is neutral, so the core itself may hold these carriers", "r²SCAN in the perfect crystal": "4 As at 2.36–2.40 Å, 0.0 μB, and metastable, as freeing carriers to a band gains 0.13 eV"}, "+1": {"r²SCAN at the core": "1 B + 4 As at 2.12–2.60 Å, 1.0 μB", "r²SCAN in the perfect crystal": "4 As at 2.35–2.40 Å, 1.0 μB", "binding_eV": {"r²SCAN": 2.47, "HSE06": 2.7}}, "0": {"r²SCAN at the core": "4 As + 1 B at 2.38–2.91 Å, 0.0 μB", "r²SCAN in the perfect crystal": "4 As at 2.36–2.37 Å, 0.0 μB", "binding_eV": {"r²SCAN": 2.21, "HSE06": 2.32}}, "−1": {"r²SCAN at the core": "not calculated", "r²SCAN in the perfect crystal": "4 As at 2.35–2.39 Å, 1.0 μB"}, "−2": {"r²SCAN at the core": "changes the other dislocation's bonds, probably by passing carriers to it", "r²SCAN in the perfect crystal": "4 As at 2.35 Å, 0.0 μB"}}, "charge_levels": {"about": "Transitions between the charges that count, in eV above the perfect crystal's valence edge, so with no shallow, hydrogen-like ones. HSE06 has only the charges that r²SCAN makes stable in or near its gap, at the core or in the crystal. The core's are given only within the window in which the clean core stays neutral, as judged by the clean array's bands and by opening a bond to trap two carriers.", "r²SCAN": {"crystal's_gap": 1.4, "in_the_perfect_crystal": {"+1/0": 0.11, "0/−1": 0.53, "−1/−2": 1.12}, "window": [0.11, 0.54], "at_the_core": {"+1/0": 0.37}, "binding_eV_with_the_Fermi_level_at_the_window's_ends": [2.47, 2.2]}, "HSE06": {"crystal's_gap": 1.84, "in_the_perfect_crystal": {"+1/0": 0.21, "0/−1": 0.7, "−1/−2": 1.36}, "window": [0.13, 0.98], "at_the_core": {"+1/0": 0.59}, "binding_eV_with_the_Fermi_level_at_the_window's_ends": [2.7, 2.04]}}, "by_place": {"about": "r²SCAN's binding at each unlike place that it relaxed, with the charge 0 there and in the perfect crystal. It leaves out 5 where the defect didn't hold that charge or the other dislocation changed, which may be lower.", "columns": ["x from the core's middle (Å)", "y", "the clean site's volume (% over the crystal's)", "nearest atoms", "binding (eV)"], "rows": [[0.0, -2.6, 7.9, "4 As + 1 B at 2.38–2.91 Å", 2.21], [-2.0, 0.0, -4.5, "1 B + 4 As at 2.10–2.68 Å", 2.14], [7.8, -8.3, 0.3, "4 As at 2.35–2.38 Å", 0.13, "between the dislocations"]]}, "structures_in_r²SCAN": {"about": "Of the main states. Atoms are given in Å from the guest, with z along the line, and at the core y normal to {111}. The crystal's nearest neighbours are 2.07 Å apart. A Löwdin charge depends on its basis, and suits only a comparison of the two places.", "clean_core": {"period_ang": 6.77, "in_6.77_ang_of_line": {"rings_of_3_4_5_or_7_atoms": {"5": 4, "7": 8}, "atoms_without_their_four_usual_neighbours": {"B bonded to 3 As and 1 B": 4}}, "shortest_and_longest_bonds_ang": {"B–As": [2.0, 2.22], "B–B": [1.79, 1.79]}, "least_and_greatest_bond_angle_deg": [91, 134]}, "at_the_core": {"ang_from_the_core's_middle": 2.6, "side": "away from the extra half-plane (stretched)", "clean_site's_Voronoi_volume_percent_over_the_crystal's": 7.9, "clean_site's_neighbours": {"As": 4}, "electron's_potential_energy_at_the_clean_site_over_the_far_atoms'_eV": 0.03, "nearest_atoms": "4 As + 1 B at 2.38–2.91 Å", "ang_off_its_site": 0.23, "host_atoms_that_moved_over_0.3_bonds": 0, "Lowdin_charge_e": 0.73, "moment_added_to_the_cell_muB": 0.0, "atoms": ["Au 0.00 0.00 0.00", "As -0.74 2.18 -0.58", "As 1.25 -1.00 1.77", "As -2.28 -0.82 0.05", "As 1.27 -0.80 -1.91", "B 0.68 2.70 0.85", "B 0.20 -0.14 3.29", "B -1.99 -2.91 0.00", "B 0.21 -0.08 -3.53", "B 1.07 -2.90 -1.74", "As 0.59 1.92 2.95", "B -3.16 -0.13 -1.72", "B 2.35 2.72 0.20", "B -3.17 -0.14 1.75", "B 3.22 -0.21 1.68", "B 1.10 -3.03 1.69", "B 3.23 -0.16 -1.76"]}, "in_the_perfect_crystal": {"nearest_atoms": "4 As at 2.35–2.39 Å", "ang_off_its_site": 0.1, "host_atoms_that_moved_over_0.3_bonds": 0, "Lowdin_charge_e": 0.7, "moment_added_to_the_cell_muB": 1.0, "guest's_Hirshfeld_moment_muB": 0.22, "charge_correction_eV": 0.1, "atoms": ["Au 0.00 0.00 0.00", "As -2.19 -0.85 -0.10", "As 0.07 2.35 -0.11", "As 1.21 -0.86 1.82", "As 1.16 -0.82 -1.93", "B 0.08 -0.06 3.34", "B -0.93 2.79 1.63", "B -2.94 -0.06 1.63", "B 0.06 -0.04 -3.47", "B -2.97 -0.05 -1.80", "B -0.94 2.82 -1.80", "B 2.05 2.82 -0.07", "B -1.97 -2.87 -0.07", "B 3.07 -0.06 1.68", "B 1.08 -2.87 1.68", "B 1.05 -2.84 -1.78", "B 3.03 -0.04 -1.78"]}}, "notes_on_the_results": {"doubts": ["In r²SCAN the clean cell would itself take up charge at that Fermi level, so the neutral line isn't the true reference there."]}, "run_times": ["r²SCAN relaxation of the host alone in the dipole's cell, with a search for lower electronic states, in our DFT code (576 atoms): 20 s on one H100.", "a search of a defect's sites and shapes, with the learned potential PET-MAD, 2 runs (576 atoms): 396 to 449 s each on 16 vCPUs (AMD EPYC).", "r²SCAN relaxation of the defect in the dipole's cell, with a search for lower electronic states, in our DFT code, 18 runs (576 atoms): 32 to 155 s each on one H100.", "relaxations with a learned potential, and not DFT, 9 runs (576 atoms): 4 to 11 s each on one shared H100.", "HSE06 single point of the defect in the dipole's cell, with a search for lower electronic states, in our DFT code, 3 runs (576 atoms): 39 to 50 s each on one H100.", "HSE06 single point of the host alone in the dipole's cell, with a search for lower electronic states, in our DFT code (576 atoms): 34 s on one H100.", "r²SCAN relaxation of carriers that the clean core traps, in the dipole's cell, with a search for lower electronic states, in our DFT code, 2 runs (576 atoms): 23 to 40 s each on one H100.", "dielectric-dependent r²SCAN hybrid single point of the defect in the dipole's cell, with a search for lower electronic states, in our DFT code (576 atoms): 50 s on one H100.", "dielectric-dependent r²SCAN hybrid single point of the host alone in the dipole's cell, with a search for lower electronic states, in our DFT code (576 atoms): 42 s on one H100.", "r²SCAN relaxation of the host alone in the perfect supercell, with a search for lower electronic states, in our DFT code (576 atoms): 20 s on one H100.", "r²SCAN relaxation of the defect in the perfect supercell, with a search for lower electronic states, in our DFT code, 9 runs (576 atoms): 27 to 77 s each on one H100.", "HSE06 single point of the defect in the perfect supercell, with a search for lower electronic states, in our DFT code, 5 runs (576 atoms): 40 to 103 s each on one H100.", "HSE06 single point of the host alone in the perfect supercell, with a search for lower electronic states, in our DFT code (576 atoms): 38 s on one H100.", "dielectric-dependent r²SCAN hybrid single point of the defect in the perfect supercell, with a search for lower electronic states, in our DFT code (576 atoms): 65 s on one H100.", "dielectric-dependent r²SCAN hybrid single point of the host alone in the perfect supercell, with a search for lower electronic states, in our DFT code (576 atoms): 47 s on one H100."]}